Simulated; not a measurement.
{"material": "amorphous Si₀.₈Sc₀.₂O₁.₉ on GaN", "family": "amorphous insulators on GaN and silicon carbide", "design": {"channel": "GaN", "host": "Si", "guest": "Sc", "share": 0.2, "nitrogen": 0}, "what": "one periodic stack of amorphous Si₀.₈Sc₀.₂O₁.₉ and GaN(0001), with two interfaces", "formula": "Ga120Sc8H18N120O85Si32", "method": "Quenched from the melt with the learned potential PET-MAD, and partly relaxed in r²SCAN with the channel's inner planes held. The barriers use this stack's line-up, HSE06 edges for the channel, and dielectric-dependent PBE0 edges for the vibrating glass. The channel is two mirrored halves, whose backs are capped with hydrogen and face each other across a gap.", "check_against_measurements": {"summary": "Barriers for holes were compared with 18 photoemission values from three groups, mostly of simple oxides on GaN. A change of insulator within one group's values was 0.63 eV off, against 1.03 eV for predicting no change, but among the metal oxides alone it was hardly better than predicting no change. Barriers for electrons failed the same check (1.6 eV off, no better than no change), and oxynitrides, the interface's own dipole and the other properties are unchecked.", "properties": {"barrier for holes": {"bar": "missed, with an error in a change of 0.63 eV, where 0.5 was allowed and predicting no change gives 1.03", "least_change_taken_as_resolved": "0.65 eV"}}, "failed": {"barrier for electrons": "an error in a change of 1.63 eV, against a bar of 0.50 and 1.60 for predicting no change"}}, "known_limit": "Against 12 measured cases on GaN and SiC, ten of this method's conduction edges were within about 0.8 eV, as often high as low. MgO's was about 3 eV too low, and that of an oxide of Al and Ti 1.5 eV too high. So a change in the barrier for electrons between insulators was no better than predicting none.", "caveats": ["By our own rule, a cell is partly crystallised if its cations' strongest Bragg peak is over half a perfect crystal's. Glassy ones have 0.15 to 0.4 of it, and some lie between.", "The hybrid's gaps of these glasses can miss those of real films by about 2 eV either way. Silica's is 9.9 eV against a measured 8.9 (Afanas'ev and Stesmans, 2000), and MgO's barriers on GaN are 2.3 eV for holes and 0.1 for electrons, against a measured 1.2 and 2.8 (Supardan and colleagues, 2019)."], "against_photoemission": "This very pair wasn't compared. In the check's SiO₂ on GaN, the barrier for holes is within 0.1 eV of the median of 2 series of measurements (whose values span 1.2 eV). This design may miss by another amount.", "quench_ps": 13.8, "partly_crystallised": false, "strongest_bragg_peak_of_the_cations": 0.252, "barriers_ev": {"electrons": 3.778, "holes": 2.121}, "r2scan_gap_at_one_k_point_ev": 2.387, "largest_force_left_ev_angstrom": 0.05, "structure_from_learned_potential": {"lattice_angstrom": [[9.567, 5.524, 0.0], [-9.567, 5.524, 0.0], [0.0, 0.0, 46.172]], "sites_fractional": [["Ga", 0.0096, 0.4995, 0.6089], ["Ga", 0.1709, 0.8354, 0.6056], ["Ga", 0.9983, 0.0099, 0.6075], ["Ga", 0.1788, 0.3316, 0.6067], ["Ga", 0.3416, 0.6659, 0.6061], ["Ga", 0.3324, 0.1617, 0.6051], ["Ga", 0.5034, 0.4987, 0.6075], ["Ga", 0.6711, 0.8358, 0.6054], ["Ga", 0.5011, 0.9943, 0.6075], ["Ga", 0.6653, 0.3242, 0.6092], ["Ga", 0.837, 0.6662, 0.6089], ["Ga", 0.8425, 0.1743, 0.6107], ["N", 0.1721, 0.6662, 0.5939], ["N", 0.3371, 0.9957, 0.5921], ["N", 0.1682, 0.1625, 0.5919], ["N", 0.3411, 0.5023, 0.5924], ["N", 0.5023, 0.8319, 0.5923], ["N", 0.5029, 0.3326, 0.594], ["N", 0.6736, 0.6663, 0.5934], ["N", 0.8316, 0.0054, 0.593], ["N", 0.6681, 0.1628, 0.5947], ["N", 0.8363, 0.496, 0.5965], ["N", 0.0004, 0.8377, 0.5955], ["N", 0.0114, 0.3348, 0.5946], ["Ga", 0.1674, 0.666, 0.5514], ["Ga", 0.3343, 0.9993, 0.5507], ["Ga", 0.1666, 0.166, 0.5506], ["Ga", 0.3344, 0.5003, 0.5508], ["Ga", 0.5001, 0.8334, 0.5508], ["Ga", 0.5007, 0.3338, 0.5516], ["Ga", 0.6676, 0.6664, 0.5514], ["Ga", 0.8331, 0.0015, 0.5513], ["Ga", 0.667, 0.1659, 0.5522], ["Ga", 0.8334, 0.4991, 0.5525], ["Ga", 0.9994, 0.8343, 0.552], ["Ga", 0.0012, 0.3329, 0.5521], ["N", 0.0, 0.5, 0.5376], ["N", 0.1667, 0.8333, 0.5376], ["N", 0.0, 0.0, 0.5376], ["N", 0.1667, 0.3333, 0.5376], ["N", 0.3333, 0.6667, 0.5376], ["N", 0.3333, 0.1667, 0.5376], ["N", 0.5, 0.5, 0.5376], ["N", 0.6667, 0.8333, 0.5376], ["N", 0.5, 0.0, 0.5376], ["N", 0.6667, 0.3333, 0.5376], ["N", 0.8333, 0.6667, 0.5376], ["N", 0.8333, 0.1667, 0.5376], ["Ga", 0.0, 0.5, 0.4952], ["Ga", 0.1667, 0.8333, 0.4952], ["Ga", 0.0, 0.0, 0.4952], ["Ga", 0.1667, 0.3333, 0.4952], ["Ga", 0.3333, 0.6667, 0.4952], ["Ga", 0.3333, 0.1667, 0.4952], ["Ga", 0.5, 0.5, 0.4952], ["Ga", 0.6667, 0.8333, 0.4952], ["Ga", 0.5, 0.0, 0.4952], ["Ga", 0.6667, 0.3333, 0.4952], ["Ga", 0.8333, 0.6667, 0.4952], ["Ga", 0.8333, 0.1667, 0.4952], ["N", 0.1667, 0.6667, 0.4813], ["N", 0.3333, 1.0, 0.4813], ["N", 0.1667, 0.1667, 0.4813], ["N", 0.3333, 0.5, 0.4813], ["N", 0.5, 0.8333, 0.4813], ["N", 0.5, 0.3333, 0.4813], ["N", 0.6667, 0.6667, 0.4813], ["N", 0.8333, 1.0, 0.4813], ["N", 0.6667, 0.1667, 0.4813], ["N", 0.8333, 0.5, 0.4813], ["N", 0.0, 0.8333, 0.4813], ["N", 1.0, 0.3333, 0.4813], ["Ga", 0.1667, 0.6667, 0.4389], ["Ga", 0.3333, 1.0, 0.4389], ["Ga", 0.1667, 0.1667, 0.4389], ["Ga", 0.3333, 0.5, 0.4389], ["Ga", 0.5, 0.8333, 0.4389], ["Ga", 0.5, 0.3333, 0.4389], ["Ga", 0.6667, 0.6667, 0.4389], ["Ga", 0.8333, 1.0, 0.4389], ["Ga", 0.6667, 0.1667, 0.4389], ["Ga", 0.8333, 0.5, 0.4389], ["Ga", 0.0, 0.8333, 0.4389], ["Ga", 1.0, 0.3333, 0.4389], ["N", 0.0, 0.5, 0.4251], ["N", 0.1667, 0.8333, 0.4251], ["N", 0.0, 0.0, 0.4251], ["N", 0.1667, 0.3333, 0.4251], ["N", 0.3333, 0.6667, 0.4251], ["N", 0.3333, 0.1667, 0.4251], ["N", 0.5, 0.5, 0.4251], ["N", 0.6667, 0.8333, 0.4251], ["N", 0.5, 0.0, 0.4251], ["N", 0.6667, 0.3333, 0.4251], ["N", 0.8333, 0.6667, 0.4251], ["N", 0.8333, 0.1667, 0.4251], ["Ga", 0.0, 0.5, 0.3827], ["Ga", 0.1667, 0.8333, 0.3827], ["Ga", 0.0, 0.0, 0.3827], ["Ga", 0.1667, 0.3333, 0.3827], ["Ga", 0.3333, 0.6667, 0.3827], ["Ga", 0.3333, 0.1667, 0.3827], ["Ga", 0.5, 0.5, 0.3827], ["Ga", 0.6667, 0.8333, 0.3827], ["Ga", 0.5, 0.0, 0.3827], ["Ga", 0.6667, 0.3333, 0.3827], ["Ga", 0.8333, 0.6667, 0.3827], ["Ga", 0.8333, 0.1667, 0.3827], ["N", 0.1667, 0.6667, 0.3688], ["N", 0.3333, 1.0, 0.3688], ["N", 0.1667, 0.1667, 0.3688], ["N", 0.3333, 0.5, 0.3688], ["N", 0.5, 0.8333, 0.3688], ["N", 0.5, 0.3333, 0.3688], ["N", 0.6667, 0.6667, 0.3688], ["N", 0.8333, 1.0, 0.3688], ["N", 0.6667, 0.1667, 0.3688], ["N", 0.8333, 0.5, 0.3688], ["N", 0.0, 0.8333, 0.3688], ["N", 1.0, 0.3333, 0.3688], ["H", 0.3333, 1.0, 0.3467], ["H", 0.1667, 0.1667, 0.3467], ["H", 0.3333, 0.5, 0.3467], ["H", 0.5, 0.8333, 0.3467], ["H", 0.6667, 0.6667, 0.3467], ["H", 0.6667, 0.1667, 0.3467], ["H", 0.8333, 0.5, 0.3467], ["H", 0.0, 0.8333, 0.3467], ["H", 1.0, 0.3333, 0.3467], ["Ga", 0.001, 0.5072, 0.0005], ["Ga", 0.1657, 0.8376, 0.0006], ["Ga", 0.0059, 0.007, 0.9977], ["Ga", 0.167, 0.3328, 0.0064], ["Ga", 0.3325, 0.6698, 0.9989], ["Ga", 0.3358, 0.175, 0.9998], ["Ga", 0.4991, 0.5024, 0.0001], ["Ga", 0.6679, 0.8373, 0.0058], ["Ga", 0.4988, 0.0048, 0.9992], ["Ga", 0.6606, 0.3316, 0.0005], ["Ga", 0.8322, 0.6653, 0.0002], ["Ga", 0.8339, 0.1776, 0.9962], ["N", 0.1707, 0.6731, 0.0141], ["N", 0.334, 0.0063, 0.0138], ["N", 0.1672, 0.1677, 0.0154], ["N", 0.3316, 0.5028, 0.0144], ["N", 0.4999, 0.8354, 0.0139], ["N", 0.5004, 0.341, 0.0154], ["N", 0.6675, 0.6704, 0.0143], ["N", 0.8358, 0.0083, 0.0111], ["N", 0.6676, 0.1657, 0.0137], ["N", 0.8295, 0.4967, 0.0147], ["N", 0.9959, 0.8371, 0.0137], ["N", 0.001, 0.3374, 0.0131], ["Ga", 0.1675, 0.6678, 0.0561], ["Ga", 0.3337, 0.0012, 0.0558], ["Ga", 0.1673, 0.1654, 0.0571], ["Ga", 0.3346, 0.5016, 0.0568], ["Ga", 0.4986, 0.8337, 0.0565], ["Ga", 0.5002, 0.3341, 0.0565], ["Ga", 0.6671, 0.6658, 0.0567], ["Ga", 0.8358, 0.0032, 0.0556], ["Ga", 0.6668, 0.1663, 0.0557], ["Ga", 0.8321, 0.4989, 0.0563], ["Ga", 0.9993, 0.8339, 0.0558], ["Ga", 0.9985, 0.3337, 0.0563], ["N", 0.0, 0.5, 0.0701], ["N", 0.1667, 0.8333, 0.0701], ["N", 0.0, 0.0, 0.0701], ["N", 0.1667, 0.3333, 0.0701], ["N", 0.3333, 0.6667, 0.0701], ["N", 0.3333, 0.1667, 0.0701], ["N", 0.5, 0.5, 0.0701], ["N", 0.6667, 0.8333, 0.0701], ["N", 0.5, 0.0, 0.0701], ["N", 0.6667, 0.3333, 0.0701], ["N", 0.8333, 0.6667, 0.0701], ["N", 0.8333, 0.1667, 0.0701], ["Ga", 0.0, 0.5, 0.1125], ["Ga", 0.1667, 0.8333, 0.1125], ["Ga", 0.0, 0.0, 0.1125], ["Ga", 0.1667, 0.3333, 0.1125], ["Ga", 0.3333, 0.6667, 0.1125], ["Ga", 0.3333, 0.1667, 0.1125], ["Ga", 0.5, 0.5, 0.1125], ["Ga", 0.6667, 0.8333, 0.1125], ["Ga", 0.5, 0.0, 0.1125], ["Ga", 0.6667, 0.3333, 0.1125], ["Ga", 0.8333, 0.6667, 0.1125], ["Ga", 0.8333, 0.1667, 0.1125], ["N", 0.1667, 0.6667, 0.1264], ["N", 0.3333, 1.0, 0.1264], ["N", 0.1667, 0.1667, 0.1264], ["N", 0.3333, 0.5, 0.1264], ["N", 0.5, 0.8333, 0.1264], ["N", 0.5, 0.3333, 0.1264], ["N", 0.6667, 0.6667, 0.1264], ["N", 0.8333, 1.0, 0.1264], ["N", 0.6667, 0.1667, 0.1264], ["N", 0.8333, 0.5, 0.1264], ["N", 0.0, 0.8333, 0.1264], ["N", 1.0, 0.3333, 0.1264], ["Ga", 0.1667, 0.6667, 0.1687], ["Ga", 0.3333, 1.0, 0.1687], ["Ga", 0.1667, 0.1667, 0.1687], ["Ga", 0.3333, 0.5, 0.1687], ["Ga", 0.5, 0.8333, 0.1687], ["Ga", 0.5, 0.3333, 0.1687], ["Ga", 0.6667, 0.6667, 0.1687], ["Ga", 0.8333, 1.0, 0.1687], ["Ga", 0.6667, 0.1667, 0.1687], ["Ga", 0.8333, 0.5, 0.1687], ["Ga", 0.0, 0.8333, 0.1687], ["Ga", 1.0, 0.3333, 0.1687], ["N", 0.0, 0.5, 0.1826], ["N", 0.1667, 0.8333, 0.1826], ["N", 0.0, 0.0, 0.1826], ["N", 0.1667, 0.3333, 0.1826], ["N", 0.3333, 0.6667, 0.1826], ["N", 0.3333, 0.1667, 0.1826], ["N", 0.5, 0.5, 0.1826], ["N", 0.6667, 0.8333, 0.1826], ["N", 0.5, 0.0, 0.1826], ["N", 0.6667, 0.3333, 0.1826], ["N", 0.8333, 0.6667, 0.1826], ["N", 0.8333, 0.1667, 0.1826], ["Ga", 0.0, 0.5, 0.225], ["Ga", 0.1667, 0.8333, 0.225], ["Ga", 0.0, 0.0, 0.225], ["Ga", 0.1667, 0.3333, 0.225], ["Ga", 0.3333, 0.6667, 0.225], ["Ga", 0.3333, 0.1667, 0.225], ["Ga", 0.5, 0.5, 0.225], ["Ga", 0.6667, 0.8333, 0.225], ["Ga", 0.5, 0.0, 0.225], ["Ga", 0.6667, 0.3333, 0.225], ["Ga", 0.8333, 0.6667, 0.225], ["Ga", 0.8333, 0.1667, 0.225], ["N", 0.1667, 0.6667, 0.2389], ["N", 0.3333, 1.0, 0.2389], ["N", 0.1667, 0.1667, 0.2389], ["N", 0.3333, 0.5, 0.2389], ["N", 0.5, 0.8333, 0.2389], ["N", 0.5, 0.3333, 0.2389], ["N", 0.6667, 0.6667, 0.2389], ["N", 0.8333, 1.0, 0.2389], ["N", 0.6667, 0.1667, 0.2389], ["N", 0.8333, 0.5, 0.2389], ["N", 0.0, 0.8333, 0.2389], ["N", 1.0, 0.3333, 0.2389], ["H", 0.3333, 1.0, 0.261], ["H", 0.1667, 0.1667, 0.261], ["H", 0.3333, 0.5, 0.261], ["H", 0.5, 0.8333, 0.261], ["H", 0.6667, 0.6667, 0.261], ["H", 0.6667, 0.1667, 0.261], ["H", 0.8333, 0.5, 0.261], ["H", 0.0, 0.8333, 0.261], ["H", 1.0, 0.3333, 0.261], ["O", 0.0671, 0.7251, 0.6934], ["O", 0.8896, 0.0276, 0.6981], ["O", 0.5888, 0.0648, 0.8578], ["O", 0.8103, 0.6288, 0.9619], ["O", 0.1572, 0.1697, 0.6859], ["Si", 0.2845, 0.3136, 0.6735], ["O", 0.4593, 0.2741, 0.8054], ["Si", 0.0403, 0.4572, 0.8802], ["O", 0.829, 0.1638, 0.7396], ["O", 0.4863, 0.9596, 0.6469], ["O", 0.5604, 0.5016, 0.8562], ["O", 0.3899, 0.5722, 0.9104], ["Si", 0.6451, 0.0681, 0.8251], ["Si", 0.1213, 0.8372, 0.9292], ["O", 0.2984, 0.374, 0.8214], ["O", 0.1126, 0.9687, 0.9161], ["O", 0.6882, 0.7599, 0.8368], ["Si", 0.0585, 0.0344, 0.7831], ["O", 0.6097, 0.1531, 0.8012], ["O", 0.8511, 0.6143, 0.744], ["O", 0.8513, 0.4442, 0.6886], ["O", 0.212, 0.6169, 0.8], ["Si", 0.4525, 0.1956, 0.6649], ["O", 0.8607, 0.9073, 0.9287], ["O", 0.439, 0.6632, 0.7436], ["O", 0.9568, 0.102, 0.7914], ["O", 0.9873, 0.3845, 0.911], ["O", 0.4667, 0.9534, 0.9615], ["O", 0.9692, 0.609, 0.8079], ["O", 0.423, 0.6966, 0.8514], ["Si", 0.5465, 0.7571, 0.8266], ["Si", 0.6998, 0.6483, 0.8585], ["Si", 0.6123, 0.3018, 0.7983], ["O", 0.291, 0.4403, 0.6921], ["Sc", 0.2253, 0.6925, 0.6729], ["O", 0.628, 0.4763, 0.7148], ["O", 0.0065, 0.9087, 0.6706], ["Sc", 0.9952, 0.5814, 0.7257], ["O", 0.9884, 0.467, 0.763], ["O", 0.5474, 0.6865, 0.6924], ["Si", 0.6453, 0.0401, 0.8884], ["O", 0.3943, 0.4225, 0.7686], ["Si", 0.4857, 0.5902, 0.7686], ["O", 0.4287, 0.1133, 0.9232], ["Si", 0.8667, 0.5248, 0.8355], ["O", 0.0421, 0.3407, 0.8109], ["Si", 0.0149, 0.7722, 0.6653], ["O", 0.862, 0.656, 0.6507], ["O", 0.7313, 0.1791, 0.9065], ["Si", 0.5309, 0.6812, 0.6577], ["Si", 0.1528, 0.4158, 0.709], ["O", 0.1508, 0.8007, 0.6452], ["Si", 0.7742, 0.0468, 0.7155], ["O", 0.5236, 0.377, 0.9198], ["Si", 0.0049, 0.0531, 0.6744], ["O", 0.0322, 0.1517, 0.9054], ["O", 0.3753, 0.6615, 0.6475], ["Si", 0.1178, 0.2223, 0.8758], ["O", 0.9239, 0.4504, 0.8577], ["O", 0.0069, 0.5494, 0.9629], ["O", 0.7092, 0.7034, 0.8918], ["O", 0.6063, 0.3039, 0.6493], ["Sc", 0.2366, 0.5037, 0.8288], ["O", 0.4742, 0.6476, 0.8001], ["O", 0.8098, 0.1397, 0.8307], ["O", 0.9898, 0.6897, 0.9194], ["Si", 0.8385, 0.3008, 0.9286], ["Si", 0.4763, 0.2549, 0.9428], ["O", 0.8368, 0.2716, 0.6436], ["Sc", 0.682, 0.4831, 0.6756], ["O", 0.725, 0.4012, 0.8219], ["O", 0.4292, 0.3134, 0.6808], ["O", 0.0323, 0.1317, 0.8475], ["O", 0.273, 0.2564, 0.879], ["O", 0.4965, 0.5349, 0.9619], ["Si", 0.0202, 0.0352, 0.9286], ["O", 0.6825, 0.0677, 0.6901], ["O", 0.1669, 0.6145, 0.8772], ["Si", 0.7209, 0.8313, 0.9106], ["O", 0.2137, 0.1675, 0.7821], ["Si", 0.966, 0.1809, 0.8223], ["O", 0.6561, 0.8229, 0.6447], ["O", 0.1461, 0.8661, 0.9631], ["O", 0.9781, 0.0902, 0.6417], ["O", 0.0563, 0.518, 0.6495], ["Si", 0.4157, 0.9673, 0.9304], ["Sc", 0.3531, 0.7187, 0.891], ["Si", 0.6849, 0.5117, 0.747], ["O", 0.5819, 0.9086, 0.8146], ["O", 0.6446, 0.6193, 0.7638], ["O", 0.0439, 0.0866, 0.9617], ["O", 0.8378, 0.6374, 0.8515], ["Sc", 0.4402, 0.4265, 0.89], ["O", 0.6545, 0.3758, 0.7665], ["Sc", 0.982, 0.2817, 0.7653], ["O", 0.5956, 0.2642, 0.9647], ["Si", 0.8963, 0.5717, 0.9437], ["O", 0.3419, 0.226, 0.9624], ["O", 0.3442, 0.659, 0.9597], ["Si", 0.4556, 0.6295, 0.9432], ["Si", 0.5225, 0.9937, 0.6805], ["O", 0.4331, 0.8397, 0.6989], ["O", 0.598, 0.7778, 0.935], ["O", 0.108, 0.726, 0.761], ["Si", 0.3401, 0.3087, 0.7952], ["O", 0.119, 0.3727, 0.8677], ["O", 0.0056, 0.9496, 0.753], ["Si", 0.9296, 0.382, 0.6683], ["O", 0.2644, 0.8381, 0.9181], ["O", 0.0122, 0.3267, 0.6886], ["Sc", 0.9611, 0.7771, 0.7735], ["O", 0.1368, 0.3455, 0.7395], ["O", 0.4628, 0.0965, 0.6894], ["Si", 0.519, 0.7707, 0.7175], ["O", 0.5515, 0.5496, 0.6473], ["O", 0.1699, 0.5725, 0.7089], ["O", 0.7954, 0.4216, 0.9288], ["O", 0.6607, 0.8968, 0.7302], ["O", 0.8492, 0.2305, 0.9582], ["O", 0.715, 0.9413, 0.8874], ["O", 0.3279, 0.1123, 0.6429], ["Si", 0.0794, 0.6028, 0.7841], ["O", 0.0295, 0.9121, 0.8056], ["O", 0.4991, 0.9313, 0.905], ["O", 0.2715, 0.3403, 0.64]]}, "structure_after_r2scan": {"lattice_angstrom": [[9.567, 5.524, 0.0], [-9.567, 5.524, 0.0], [0.0, 0.0, 46.172]], "sites_fractional": [["Ga", 0.0079, 0.4965, 0.6089], ["Ga", 0.1702, 0.8331, 0.6064], ["Ga", 0.9966, 0.0076, 0.6078], ["Ga", 0.1775, 0.3293, 0.6069], ["Ga", 0.34, 0.6638, 0.6064], ["Ga", 0.3306, 0.1598, 0.6057], ["Ga", 0.5022, 0.4967, 0.6077], ["Ga", 0.6693, 0.8332, 0.606], ["Ga", 0.4994, 0.9919, 0.6078], ["Ga", 0.6629, 0.3209, 0.6091], ["Ga", 0.8359, 0.6636, 0.6085], ["Ga", 0.8391, 0.1714, 0.6101], ["N", 0.1707, 0.6642, 0.5941], ["N", 0.3356, 0.9938, 0.5925], ["N", 0.1665, 0.1601, 0.592], ["N", 0.3397, 0.5001, 0.5926], ["N", 0.5011, 0.8297, 0.5925], ["N", 0.5011, 0.3305, 0.5941], ["N", 0.6725, 0.6644, 0.5936], ["N", 0.8298, 0.0026, 0.5932], ["N", 0.6655, 0.1602, 0.5944], ["N", 0.8348, 0.4932, 0.5964], ["N", 0.9999, 0.8357, 0.5957], ["N", 0.0098, 0.3323, 0.5945], ["Ga", 0.1674, 0.666, 0.5516], ["Ga", 0.3342, 0.9991, 0.5509], ["Ga", 0.1665, 0.1658, 0.5507], ["Ga", 0.3343, 0.5002, 0.551], ["Ga", 0.5, 0.8333, 0.551], ["Ga", 0.5004, 0.3335, 0.5517], ["Ga", 0.6675, 0.6664, 0.5515], ["Ga", 0.8326, 0.001, 0.5514], ["Ga", 0.6664, 0.1655, 0.5521], ["Ga", 0.8331, 0.4986, 0.5525], ["Ga", 0.9996, 0.8343, 0.5521], ["Ga", 0.0013, 0.3327, 0.552], ["N", 0.0, 0.5, 0.5376], ["N", 0.1667, 0.8333, 0.5376], ["N", 0.0, 0.0, 0.5376], ["N", 0.1667, 0.3333, 0.5376], ["N", 0.3333, 0.6667, 0.5376], ["N", 0.3333, 0.1667, 0.5376], ["N", 0.5, 0.5, 0.5376], ["N", 0.6667, 0.8333, 0.5376], ["N", 0.5, 0.0, 0.5376], ["N", 0.6667, 0.3333, 0.5376], ["N", 0.8333, 0.6667, 0.5376], ["N", 0.8333, 0.1667, 0.5376], ["Ga", 0.0, 0.5, 0.4952], ["Ga", 0.1667, 0.8333, 0.4952], ["Ga", 0.0, 0.0, 0.4952], ["Ga", 0.1667, 0.3333, 0.4952], ["Ga", 0.3333, 0.6667, 0.4952], ["Ga", 0.3333, 0.1667, 0.4952], ["Ga", 0.5, 0.5, 0.4952], ["Ga", 0.6667, 0.8333, 0.4952], ["Ga", 0.5, 0.0, 0.4952], ["Ga", 0.6667, 0.3333, 0.4952], ["Ga", 0.8333, 0.6667, 0.4952], ["Ga", 0.8333, 0.1667, 0.4952], ["N", 0.1667, 0.6667, 0.4813], ["N", 0.3333, 1.0, 0.4813], ["N", 0.1667, 0.1667, 0.4813], ["N", 0.3333, 0.5, 0.4813], ["N", 0.5, 0.8333, 0.4813], ["N", 0.5, 0.3333, 0.4813], ["N", 0.6667, 0.6667, 0.4813], ["N", 0.8333, 1.0, 0.4813], ["N", 0.6667, 0.1667, 0.4813], ["N", 0.8333, 0.5, 0.4813], ["N", 0.0, 0.8333, 0.4813], ["N", 1.0, 0.3333, 0.4813], ["Ga", 0.1667, 0.6667, 0.4389], ["Ga", 0.3333, 1.0, 0.4389], ["Ga", 0.1667, 0.1667, 0.4389], ["Ga", 0.3333, 0.5, 0.4389], ["Ga", 0.5, 0.8333, 0.4389], ["Ga", 0.5, 0.3333, 0.4389], ["Ga", 0.6667, 0.6667, 0.4389], ["Ga", 0.8333, 1.0, 0.4389], ["Ga", 0.6667, 0.1667, 0.4389], ["Ga", 0.8333, 0.5, 0.4389], ["Ga", 0.0, 0.8333, 0.4389], ["Ga", 1.0, 0.3333, 0.4389], ["N", 0.0, 0.5, 0.4251], ["N", 0.1667, 0.8333, 0.4251], ["N", 0.0, 0.0, 0.4251], ["N", 0.1667, 0.3333, 0.4251], ["N", 0.3333, 0.6667, 0.4251], ["N", 0.3333, 0.1667, 0.4251], ["N", 0.5, 0.5, 0.4251], ["N", 0.6667, 0.8333, 0.4251], ["N", 0.5, 0.0, 0.4251], ["N", 0.6667, 0.3333, 0.4251], ["N", 0.8333, 0.6667, 0.4251], ["N", 0.8333, 0.1667, 0.4251], ["Ga", 0.0, 0.5, 0.3827], ["Ga", 0.1667, 0.8333, 0.3827], ["Ga", 0.0, 0.0, 0.3827], ["Ga", 0.1667, 0.3333, 0.3827], ["Ga", 0.3333, 0.6667, 0.3827], ["Ga", 0.3333, 0.1667, 0.3827], ["Ga", 0.5, 0.5, 0.3827], ["Ga", 0.6667, 0.8333, 0.3827], ["Ga", 0.5, 0.0, 0.3827], ["Ga", 0.6667, 0.3333, 0.3827], ["Ga", 0.8333, 0.6667, 0.3827], ["Ga", 0.8333, 0.1667, 0.3827], ["N", 0.1667, 0.6667, 0.3688], ["N", 0.3333, 1.0, 0.3688], ["N", 0.1667, 0.1667, 0.3688], ["N", 0.3333, 0.5, 0.3688], ["N", 0.5, 0.8333, 0.3688], ["N", 0.5, 0.3333, 0.3688], ["N", 0.6667, 0.6667, 0.3688], ["N", 0.8333, 1.0, 0.3688], ["N", 0.6667, 0.1667, 0.3688], ["N", 0.8333, 0.5, 0.3688], ["N", 0.0, 0.8333, 0.3688], ["N", 1.0, 0.3333, 0.3688], ["H", 0.3333, 1.0, 0.3467], ["H", 0.1667, 0.1667, 0.3467], ["H", 0.3333, 0.5, 0.3467], ["H", 0.5, 0.8333, 0.3467], ["H", 0.6667, 0.6667, 0.3467], ["H", 0.6667, 0.1667, 0.3467], ["H", 0.8333, 0.5, 0.3467], ["H", 0.0, 0.8333, 0.3467], ["H", 1.0, 0.3333, 0.3467], ["Ga", 0.9988, 0.5063, 0.0005], ["Ga", 0.1633, 0.8373, 0.0001], ["Ga", 0.0027, 0.0055, 0.9991], ["Ga", 0.1655, 0.3309, 0.0053], ["Ga", 0.3305, 0.6676, 0.9973], ["Ga", 0.3336, 0.176, 1.0], ["Ga", 0.4984, 0.5031, 0.9994], ["Ga", 0.666, 0.8361, 0.0059], ["Ga", 0.4954, 0.0031, 0.998], ["Ga", 0.6564, 0.3298, 0.9999], ["Ga", 0.8305, 0.6649, 0.0006], ["Ga", 0.8321, 0.177, 0.9966], ["N", 0.1701, 0.673, 0.0136], ["N", 0.3322, 0.0062, 0.0132], ["N", 0.1652, 0.1668, 0.0158], ["N", 0.3303, 0.5019, 0.0136], ["N", 0.4969, 0.8341, 0.013], ["N", 0.4989, 0.3417, 0.0154], ["N", 0.666, 0.6697, 0.0146], ["N", 0.8329, 0.0077, 0.0119], ["N", 0.6639, 0.1645, 0.0132], ["N", 0.8267, 0.4951, 0.0146], ["N", 0.9946, 0.836, 0.0141], ["N", 0.0003, 0.3372, 0.0131], ["Ga", 0.1678, 0.668, 0.0557], ["Ga", 0.3335, 0.0012, 0.0555], ["Ga", 0.1673, 0.1658, 0.0572], ["Ga", 0.3343, 0.5014, 0.0562], ["Ga", 0.4978, 0.8336, 0.056], ["Ga", 0.5002, 0.3345, 0.0565], ["Ga", 0.6669, 0.6656, 0.0568], ["Ga", 0.835, 0.003, 0.0557], ["Ga", 0.666, 0.1661, 0.0553], ["Ga", 0.8316, 0.4985, 0.0562], ["Ga", 0.9993, 0.8337, 0.056], ["Ga", 0.9988, 0.3338, 0.0561], ["N", 0.0, 0.5, 0.0701], ["N", 0.1667, 0.8333, 0.0701], ["N", 0.0, 0.0, 0.0701], ["N", 0.1667, 0.3333, 0.0701], ["N", 0.3333, 0.6667, 0.0701], ["N", 0.3333, 0.1667, 0.0701], ["N", 0.5, 0.5, 0.0701], ["N", 0.6667, 0.8333, 0.0701], ["N", 0.5, 0.0, 0.0701], ["N", 0.6667, 0.3333, 0.0701], ["N", 0.8333, 0.6667, 0.0701], ["N", 0.8333, 0.1667, 0.0701], ["Ga", 0.0, 0.5, 0.1125], ["Ga", 0.1667, 0.8333, 0.1125], ["Ga", 0.0, 0.0, 0.1125], ["Ga", 0.1667, 0.3333, 0.1125], ["Ga", 0.3333, 0.6667, 0.1125], ["Ga", 0.3333, 0.1667, 0.1125], ["Ga", 0.5, 0.5, 0.1125], ["Ga", 0.6667, 0.8333, 0.1125], ["Ga", 0.5, 0.0, 0.1125], ["Ga", 0.6667, 0.3333, 0.1125], ["Ga", 0.8333, 0.6667, 0.1125], ["Ga", 0.8333, 0.1667, 0.1125], ["N", 0.1667, 0.6667, 0.1264], ["N", 0.3333, 1.0, 0.1264], ["N", 0.1667, 0.1667, 0.1264], ["N", 0.3333, 0.5, 0.1264], ["N", 0.5, 0.8333, 0.1264], ["N", 0.5, 0.3333, 0.1264], ["N", 0.6667, 0.6667, 0.1264], ["N", 0.8333, 1.0, 0.1264], ["N", 0.6667, 0.1667, 0.1264], ["N", 0.8333, 0.5, 0.1264], ["N", 0.0, 0.8333, 0.1264], ["N", 1.0, 0.3333, 0.1264], ["Ga", 0.1667, 0.6667, 0.1687], ["Ga", 0.3333, 1.0, 0.1687], ["Ga", 0.1667, 0.1667, 0.1687], ["Ga", 0.3333, 0.5, 0.1687], ["Ga", 0.5, 0.8333, 0.1687], ["Ga", 0.5, 0.3333, 0.1687], ["Ga", 0.6667, 0.6667, 0.1687], ["Ga", 0.8333, 1.0, 0.1687], ["Ga", 0.6667, 0.1667, 0.1687], ["Ga", 0.8333, 0.5, 0.1687], ["Ga", 0.0, 0.8333, 0.1687], ["Ga", 1.0, 0.3333, 0.1687], ["N", 0.0, 0.5, 0.1826], ["N", 0.1667, 0.8333, 0.1826], ["N", 0.0, 0.0, 0.1826], ["N", 0.1667, 0.3333, 0.1826], ["N", 0.3333, 0.6667, 0.1826], ["N", 0.3333, 0.1667, 0.1826], ["N", 0.5, 0.5, 0.1826], ["N", 0.6667, 0.8333, 0.1826], ["N", 0.5, 0.0, 0.1826], ["N", 0.6667, 0.3333, 0.1826], ["N", 0.8333, 0.6667, 0.1826], ["N", 0.8333, 0.1667, 0.1826], ["Ga", 0.0, 0.5, 0.225], ["Ga", 0.1667, 0.8333, 0.225], ["Ga", 0.0, 0.0, 0.225], ["Ga", 0.1667, 0.3333, 0.225], ["Ga", 0.3333, 0.6667, 0.225], ["Ga", 0.3333, 0.1667, 0.225], ["Ga", 0.5, 0.5, 0.225], ["Ga", 0.6667, 0.8333, 0.225], ["Ga", 0.5, 0.0, 0.225], ["Ga", 0.6667, 0.3333, 0.225], ["Ga", 0.8333, 0.6667, 0.225], ["Ga", 0.8333, 0.1667, 0.225], ["N", 0.1667, 0.6667, 0.2389], ["N", 0.3333, 1.0, 0.2389], ["N", 0.1667, 0.1667, 0.2389], ["N", 0.3333, 0.5, 0.2389], ["N", 0.5, 0.8333, 0.2389], ["N", 0.5, 0.3333, 0.2389], ["N", 0.6667, 0.6667, 0.2389], ["N", 0.8333, 1.0, 0.2389], ["N", 0.6667, 0.1667, 0.2389], ["N", 0.8333, 0.5, 0.2389], ["N", 0.0, 0.8333, 0.2389], ["N", 1.0, 0.3333, 0.2389], ["H", 0.3333, 1.0, 0.261], ["H", 0.1667, 0.1667, 0.261], ["H", 0.3333, 0.5, 0.261], ["H", 0.5, 0.8333, 0.261], ["H", 0.6667, 0.6667, 0.261], ["H", 0.6667, 0.1667, 0.261], ["H", 0.8333, 0.5, 0.261], ["H", 0.0, 0.8333, 0.261], ["H", 1.0, 0.3333, 0.261], ["O", 0.0554, 0.7105, 0.6941], ["O", 0.8816, 0.0135, 0.6991], ["O", 0.5968, 0.0901, 0.8574], ["O", 0.8137, 0.6375, 0.9621], ["O", 0.1507, 0.1618, 0.6865], ["Si", 0.2786, 0.3051, 0.6739], ["O", 0.4748, 0.3034, 0.8096], ["Si", 0.0382, 0.4541, 0.8811], ["O", 0.8246, 0.1526, 0.7402], ["O", 0.4839, 0.9571, 0.647], ["O", 0.5819, 0.5154, 0.8603], ["O", 0.3621, 0.5359, 0.9095], ["Si", 0.6437, 0.0803, 0.8245], ["Si", 0.1089, 0.8347, 0.929], ["O", 0.3248, 0.4005, 0.8323], ["O", 0.0746, 0.9524, 0.9172], ["O", 0.6951, 0.7672, 0.8365], ["Si", 0.0706, 0.0355, 0.7888], ["O", 0.597, 0.1561, 0.8007], ["O", 0.8525, 0.618, 0.7485], ["O", 0.8466, 0.4334, 0.6884], ["O", 0.2188, 0.6019, 0.7988], ["Si", 0.4489, 0.1913, 0.6656], ["O", 0.8243, 0.9159, 0.9333], ["O", 0.42, 0.6544, 0.7438], ["O", 0.9515, 0.0859, 0.7931], ["O", 0.9832, 0.3926, 0.9125], ["O", 0.459, 0.9498, 0.96], ["O", 0.99, 0.613, 0.8079], ["O", 0.4338, 0.704, 0.8528], ["Si", 0.554, 0.7669, 0.8273], ["Si", 0.7179, 0.6636, 0.8587], ["Si", 0.6144, 0.3112, 0.7982], ["O", 0.2818, 0.4321, 0.6918], ["Sc", 0.2162, 0.6792, 0.6737], ["O", 0.6471, 0.4872, 0.7137], ["O", 0.0034, 0.9003, 0.6718], ["Sc", 0.9801, 0.564, 0.7263], ["O", 0.984, 0.4522, 0.7636], ["O", 0.5359, 0.6783, 0.6929], ["Si", 0.6389, 0.0503, 0.8878], ["O", 0.3666, 0.4243, 0.7757], ["Si", 0.4701, 0.5883, 0.7698], ["O", 0.4085, 0.1122, 0.9244], ["Si", 0.8783, 0.5329, 0.8344], ["O", 0.06, 0.3316, 0.8111], ["Si", 0.0113, 0.7645, 0.6659], ["O", 0.86, 0.6504, 0.6504], ["O", 0.7256, 0.1834, 0.9075], ["Si", 0.5246, 0.6746, 0.6582], ["Si", 0.1419, 0.4015, 0.7088], ["O", 0.1476, 0.7931, 0.646], ["Si", 0.7663, 0.0351, 0.7161], ["O", 0.5048, 0.3752, 0.9185], ["Si", 0.9985, 0.0433, 0.6753], ["O", 0.0074, 0.1435, 0.9074], ["O", 0.3696, 0.6559, 0.6477], ["Si", 0.0951, 0.2037, 0.8776], ["O", 0.9288, 0.4577, 0.858], ["O", 0.0023, 0.5486, 0.963], ["O", 0.7523, 0.7404, 0.8902], ["O", 0.601, 0.2989, 0.6492], ["Sc", 0.228, 0.5058, 0.8332], ["O", 0.4876, 0.6687, 0.7996], ["O", 0.8109, 0.1597, 0.8262], ["O", 0.985, 0.6832, 0.9188], ["Si", 0.8329, 0.304, 0.9295], ["Si", 0.4633, 0.2586, 0.9427], ["O", 0.8297, 0.2633, 0.6432], ["Sc", 0.6846, 0.4804, 0.6744], ["O", 0.7419, 0.4103, 0.8191], ["O", 0.4238, 0.307, 0.682], ["O", 0.0058, 0.1116, 0.8496], ["O", 0.2466, 0.2271, 0.8806], ["O", 0.5136, 0.5521, 0.9615], ["Si", 0.9924, 0.0271, 0.9308], ["O", 0.6763, 0.058, 0.6907], ["O", 0.1793, 0.6018, 0.8753], ["Si", 0.7129, 0.8396, 0.9079], ["O", 0.2145, 0.175, 0.7964], ["Si", 0.9615, 0.1739, 0.8229], ["O", 0.6505, 0.8164, 0.6452], ["O", 0.1392, 0.8659, 0.9628], ["O", 0.9726, 0.079, 0.6425], ["O", 0.0517, 0.5081, 0.6495], ["Si", 0.4038, 0.9686, 0.9295], ["Sc", 0.3647, 0.7154, 0.8922], ["Si", 0.6841, 0.5159, 0.7473], ["O", 0.5835, 0.9188, 0.8168], ["O", 0.6208, 0.6065, 0.7614], ["O", 0.0339, 0.0841, 0.9632], ["O", 0.8512, 0.6493, 0.8487], ["Sc", 0.421, 0.4056, 0.8852], ["O", 0.6435, 0.3736, 0.7654], ["Sc", 0.9798, 0.2662, 0.766], ["O", 0.5827, 0.2643, 0.9643], ["Si", 0.8923, 0.5723, 0.9441], ["O", 0.3351, 0.2386, 0.9635], ["O", 0.3367, 0.6463, 0.9579], ["Si", 0.4414, 0.6098, 0.9403], ["Si", 0.5167, 0.9872, 0.6808], ["O", 0.4238, 0.8328, 0.6991], ["O", 0.5591, 0.7581, 0.9235], ["O", 0.1177, 0.7107, 0.759], ["Si", 0.3439, 0.3261, 0.8041], ["O", 0.097, 0.3526, 0.8689], ["O", 0.0526, 0.9715, 0.7566], ["Si", 0.924, 0.3715, 0.668], ["O", 0.2532, 0.8406, 0.9172], ["O", 0.0029, 0.3114, 0.6881], ["Sc", 0.9954, 0.7873, 0.7733], ["O", 0.1288, 0.3295, 0.7389], ["O", 0.4604, 0.0925, 0.6898], ["Si", 0.5069, 0.762, 0.7181], ["O", 0.5471, 0.5443, 0.6476], ["O", 0.1534, 0.5557, 0.709], ["O", 0.7856, 0.4215, 0.9302], ["O", 0.6502, 0.886, 0.7308], ["O", 0.8431, 0.2327, 0.9589], ["O", 0.7084, 0.9517, 0.8852], ["O", 0.3244, 0.1086, 0.6434], ["Si", 0.0868, 0.5905, 0.7833], ["O", 0.0335, 0.9012, 0.8084], ["O", 0.4893, 0.9414, 0.903], ["O", 0.267, 0.3318, 0.6403]]}, "definitions": "The barrier for holes is the channel's valence edge less the insulator's, and that for electrons is the insulator's conduction edge less the channel's. By our own rule, the glass's valence edge passes over one filled level for every 20 anions, which in oxides usually puts it 0.2 to 0.7 eV under the highest, and with nitrogen can put it further. Its conduction edge passes over up to as many empty levels that are spread over fewer than ten atoms.", "run_times": ["r²SCAN and HSE06 on the channel's crystal (4 atoms): 11 s on 16 vCPUs (Intel Xeon).", "melt, quench and vibrations of the glass with PET-MAD, 6 runs (116 atoms): 1,742 to 3,213 s each on 4 vCPUs (AMD EPYC, Intel Xeon).", "r²SCAN relaxation of the glass in the DFT code, 6 runs (116 atoms): 104 to 599 s each on 16 vCPUs (AMD EPYC, Intel Xeon).", "levels of the glass in the DFT code, once with HSE06 and twice with dielectric-dependent PBE0, 6 runs (116 atoms): 260 to 508 s each on 16 vCPUs (AMD EPYC, Intel Xeon).", "melt and quench of the insulator on the channel with PET-MAD, 10 runs (293 atoms): 1,412 to 2,044 s each on 16 vCPUs (AMD EPYC).", "r²SCAN relaxation of the stack in the DFT code, 10 runs (383 atoms): 265 to 794 s each on 16 vCPUs (AMD EPYC, Intel Xeon)."]}